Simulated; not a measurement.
{"formula": "Ag2SO4", "space_group": "Fddd", "property": "electric field gradients and quadrupole couplings", "method": {"name": "r²SCAN", "program": "dft", "known_error": "In our tests on 74 crystals, 83 quadrupole couplings of various elements lay typically 10% from the measured ones, and within 25% four times in five, though small ones can be far off."}, "notes": ["The gradients are for atoms at rest. Vzz is the tensor's principal value of largest size. A coupling is the size of eQVzz/h, for the isotope's tabulated quadrupole moment Q (Stone, IAEA, INDC(NDS)-0833, 2021).", "The remaining notes are on the crystal's structure and ground state.", "r²SCAN puts Cu's and Ag's filled d levels too high, so such a compound's gap is typically 0.8 to 1.5 eV too narrow, and can close."], "caution": "Some of these results are doubtful; see the notes after them.", "values": {"sites": {"Ag": {"Vzz_1e21_V_per_m2": -7.09, "asymmetry": 0.08}, "S": {"Vzz_1e21_V_per_m2": -0.093, "asymmetry": 0.91, "isotope": "33S", "quadrupole_coupling_size_MHz": 0.156, "highest_NQR_line_MHz": 0.088}, "O": {"Vzz_1e21_V_per_m2": 13.8, "asymmetry": 0.22, "Vzz_axis": "towards a neighbouring S", "isotope": "17O", "quadrupole_coupling_size_MHz": 8.53, "highest_NQR_line_MHz": 2.53}}}, "structure": {"origin_choice": 2, "cell": {"a": 5.573, "b": 10.964, "c": 12.539}, "sites": [["Ag", "16f", 0.125, 0.4262, 0.125], ["S", "8a", 0.125, 0.125, 0.125], ["O", "32h", 0.0267, 0.2955, 0.4436]], "relaxed_in": "r²SCAN", "starting_structure": "a calculated one from the Materials Project"}, "ground_state": {"method": "r²SCAN", "program": "dft", "energy_above_hull_meV_per_atom": 0, "magnetic_order": "none"}, "notes_on_the_results": {"notes": ["By Löwdin's projections, O's p orbital along the axis of Vzz holds 1.45 electrons, and the two across it 1.80 each on average. These counts move charge from anions to cations, so they compare only between sites with like neighbours, and to about 0.03 electron. In our tests such counts followed large changes of a gradient, but not always those of about 10%.", "Where the asymmetry is near 1, Vzz's sign and axis say little.", "The remaining notes are on the crystal's structure and ground state.", "The crystal's relaxation began in space group P1 with 14 atoms in the primitive cell, and ended within 0.03 Å of the higher symmetry of space group Fddd."]}, "run_times": {"this_property": ["r²SCAN single point with electric field gradients (14 atoms, 245 k-points): 11 s on 16 vCPUs (AMD EPYC).", "r²SCAN single point (14 atoms, 245 k-points): 19 s on 16 vCPUs (AMD EPYC).", "Together these used 8.0 vCPU-minutes."]}}